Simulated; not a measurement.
{"material": "amorphous SiO₂/largely crystalline HfO₂ with an oxide layer of 75% B and 25% In", "family": "dipole layers between amorphous silica and largely crystalline hafnia", "design": {"dopant": "B", "codopant": "In", "share": 25}, "added_cations_1e14_per_cm2": {"B": 5.44, "In": 1.81}, "method": "Learned potentials made this structure. NEP89 quenched the two films, and PET-MAD relaxed them, and then, with every mass set to 25 u, melted the middle of the stack at 5000 K, held it at 3200 K for 4.5 ps, cooled it to 1400 K in 9 ps and then to 100 K, and relaxed it. r²SCAN at 500 eV (PAW, Γ point, dipole correction) then relaxed it for up to 12 steps, towards 0.12 eV/Å. Atoms tagged 0 stayed where the potentials put them, and those tagged 2 moved as one body. The undoped stacks' and crystalline oxides' values were calculated beforehand in the DFT code, with the same PAW files. A threshold shift is the vacuum step of a blank, which is the same stack with a layer of HfO₂, less this stack's.", "check_against_measurements": "This method missed its check: for six elements, differences between mean shifts were 0.32 V off, where 0.25 was allowed and predicting no change gives 0.44. That supports a large change's direction, and not its size. The other quantities are unchecked. No measured shift was compared for B. No measured shift was compared for In.", "limits": "There is no silicon channel, gate metal or fixed charge, and the layer was put at the interface by hand. The potentials have no explicit long-range electrostatics. PET-MAD's energies favour large dipoles more than r²SCAN's do, so it probably exaggerates differences between layers. The slab's free faces can set its gap. The melt's height is fixed by an assumed volume for each oxide, which the added thickness mostly repeats.", "note": "This is one small glass. Its step scatters from glass to glass by 0.6 to 1.2 V, depending on the layer, so only the mean of many is a prediction. A state's shares are as the DFT code divides it among the atoms, and another division would give other shares.", "zero_of_the_shifts": "The blank only adds HfO₂ to HfO₂, which should shift nothing, yet its vacuum step lies 0.26 ± 0.05 V from that of the stack with no layer, for an unknown cause. So the zero of these shifts is unsure by about that much, and those from the blank were mostly more negative than the measured ones. This layer's mean shift is negative from the blank and positive from the stack with no layer, so the calculation doesn't show which way it moves a threshold.", "threshold_shift_of_all_cells_V": {"mean": -0.153, "standard_error": 0.076, "cells": 126, "mean_from_the_stack_with_no_layer": 0.111}, "r2SCAN": {"vacuum_step_hafnia_less_silica_eV": -2.278, "slab_gap_eV": 3.203, "highest_filled_state_shares": {"O": 0.95, "Si": 0.03, "Hf": 0.0, "B": 0.0, "In": 0.01}, "lowest_empty_state_shares": {"O": 0.45, "Si": 0.0, "Hf": 0.27, "B": 0.0, "In": 0.27}, "threshold_shift_V": 1.012, "largest_force_left_eV_per_angstrom": 0.3, "dopants": {"B": {"effective_coordination_number": 2.94, "oxygen_bond_angstrom": 1.372, "share_of_its_oxygens_on_Si": 0.41, "share_of_its_oxygens_on_Hf": 0.47}, "In": {"effective_coordination_number": 5.14, "oxygen_bond_angstrom": 2.152, "share_of_its_oxygens_on_Si": 0.27, "share_of_its_oxygens_on_Hf": 0.64}}, "Si_O_Si_bridges": 41, "oxygens_on_one_Si": 14, "O_O_bonds": 0}, "structure_from_the_learned_potentials": {"cell_angstrom": [10.5, 10.5, 29.0], "elements": "O O Si O O O O O O Si Si O Si Si Si O O O Si O O O Si O O O Si Si O O Si O O O Si O Si O O Si O O O O O Si O Si O Si Si O O Si Si Si O O O O O Si O O O O Si Si O O O O Hf O O Hf Hf O O Hf O O O Hf O O O O O O O O O Hf O O O Hf Hf O O Hf O Hf O O Hf O Hf O Hf O O O Hf O Hf Hf O O O O O Hf Hf O Hf Hf Hf Hf O O O O O O Hf O O O O Hf O O O O O O B B O In O O In O O O O B O B B B", "tags": "01111011100000101111101111100001011011100010001001100011011011101101010121122121111122211211222211222111122221212111122222112112111111221122222211111111111111111111", "positions_angstrom": [[4.499, 5.243, 8.175], [1.861, 2.931, 10.028], [8.355, 6.411, 10.188], [6.992, 6.789, 10.926], [5.352, 8.757, 11.741], [5.368, 9.921, 8.005], [5.351, 3.644, 17.648], [10.268, 9.561, 12.222], [0.425, 6.724, 12.011], [0.792, 3.009, 8.826], [7.914, 2.068, 6.551], [8.447, 5.785, 8.685], [2.76, 0.124, 5.811], [0.438, 2.083, 6.041], [10.26, 6.206, 13.397], [2.792, 8.955, 5.398], [2.203, 4.909, 12.086], [9.147, 7.833, 10.259], [1.893, 6.378, 11.406], [8.906, 5.117, 11.031], [9.319, 0.026, 10.012], [0.823, 3.657, 5.656], [5.526, 7.162, 11.505], [5.946, 1.086, 10.009], [6.528, 0.384, 12.524], [8.006, 2.112, 11.183], [2.633, 0.846, 12.716], [3.788, 9.513, 8.199], [1.086, 4.467, 8.107], [6.609, 2.054, 5.546], [2.963, 7.455, 6.228], [4.655, 6.764, 10.223], [4.731, 3.863, 5.921], [5.671, 2.813, 12.077], [3.847, 5.541, 9.607], [4.02, 1.155, 5.392], [2.729, 3.569, 11.256], [0.945, 8.869, 9.954], [2.21, 0.076, 11.365], [8.201, 5.135, 7.228], [9.337, 1.757, 5.798], [6.716, 5.608, 6.659], [1.262, 0.501, 13.574], [8.079, 3.522, 7.255], [2.84, 0.066, 7.43], [6.01, 0.874, 8.421], [4.02, 4.168, 10.465], [5.057, 2.26, 6.079], [9.622, 5.495, 6.457], [9.401, 1.545, 10.637], [6.493, 1.619, 11.457], [3.342, 8.028, 7.705], [1.396, 0.926, 5.351], [5.08, 5.308, 6.646], [2.353, 9.114, 10.724], [6.821, 3.555, 16.981], [7.493, 1.018, 7.742], [2.861, 2.405, 12.359], [3.996, 3.794, 14.615], [1.676, 6.366, 6.245], [2.277, 6.051, 9.838], [5.376, 9.837, 12.952], [9.899, 2.682, 9.604], [4.261, 6.503, 5.848], [3.583, 9.403, 9.759], [2.067, 4.378, 15.873], [0.707, 5.04, 6.595], [9.987, 9.161, 10.629], [0.707, 1.94, 7.623], [3.993, 0.172, 13.232], [5.08, 1.998, 7.692], [3.341, 6.097, 15.029], [9.106, 4.637, 22.11], [5.685, 10.174, 19.971], [9.089, 10.143, 19.989], [3.854, 2.05, 23.216], [7.354, 2.051, 23.218], [5.159, 6.389, 12.872], [5.603, 5.999, 23.591], [0.251, 0.959, 19.603], [2.122, 0.038, 19.915], [2.394, 8.275, 16.377], [3.137, 5.644, 17.768], [9.135, 8.782, 18.398], [0.35, 8.773, 21.834], [9.107, 3.195, 23.64], [3.854, 8.773, 21.831], [2.009, 1.856, 16.699], [0.31, 7.611, 17.784], [3.858, 6.051, 21.632], [6.852, 3.397, 15.422], [0.446, 5.041, 17.798], [7.348, 8.772, 21.833], [9.099, 9.885, 22.117], [7.352, 6.053, 21.632], [9.1, 0.751, 23.59], [2.08, 4.961, 19.99], [0.402, 6.286, 19.492], [5.602, 9.889, 22.12], [7.359, 3.522, 21.824], [2.103, 3.192, 23.634], [1.615, 6.459, 16.331], [9.065, 2.153, 19.751], [2.025, 9.103, 18.064], [5.293, 4.625, 19.844], [0.354, 6.053, 21.631], [5.607, 4.639, 22.109], [5.603, 0.754, 23.597], [0.351, 7.296, 23.22], [0.27, 10.199, 18.005], [3.853, 7.297, 23.22], [5.721, 2.204, 19.601], [9.098, 8.441, 23.645], [3.631, 2.835, 19.018], [9.378, 3.539, 18.275], [5.493, 7.328, 19.534], [5.834, 8.774, 18.16], [0.352, 2.05, 23.214], [2.102, 5.997, 23.587], [3.856, 3.521, 21.822], [2.102, 0.75, 23.587], [0.35, 0.802, 21.631], [7.569, 7.626, 17.927], [7.393, 1.039, 19.417], [7.349, 7.297, 23.221], [2.243, 7.637, 19.484], [2.226, 3.796, 17.891], [2.102, 9.884, 22.115], [5.099, 7.215, 14.867], [3.784, 6.242, 19.54], [10.351, 1.444, 11.957], [9.246, 4.876, 19.886], [3.942, 9.976, 18.095], [5.62, 9.014, 14.302], [3.86, 0.802, 21.633], [2.102, 8.44, 23.643], [4.036, 0.868, 19.554], [0.801, 2.724, 18.894], [7.35, 0.803, 21.634], [0.354, 3.522, 21.82], [5.599, 8.444, 23.649], [2.106, 4.636, 22.109], [9.103, 5.999, 23.589], [5.605, 3.197, 23.635], [7.578, 4.942, 13.054], [9.894, 4.618, 13.116], [6.826, 6.23, 14.901], [0.57, 6.507, 14.714], [0.27, 0.306, 12.598], [0.787, 2.056, 16.433], [7.452, 10.106, 17.992], [7.402, 6.118, 19.387], [10.093, 2.477, 16.468], [2.624, 7.831, 11.709], [5.8, 3.895, 13.742], [9.29, 7.471, 19.866], [5.072, 7.724, 16.753], [7.772, 4.771, 17.652], [8.774, 6.885, 13.635], [8.789, 4.765, 12.324], [7.661, 2.341, 17.746], [7.713, 6.072, 13.915], [5.07, 3.393, 19.03], [3.187, 4.705, 15.099]]}, "structure_after_r2SCAN": {"cell_angstrom": [10.5, 10.5, 29.0], "elements": "O O Si O O O O O O Si Si O Si Si Si O O O Si O O O Si O O O Si Si O O Si O O O Si O Si O O Si O O O O O Si O Si O Si Si O O Si Si Si O O O O O Si O O O O Si Si O O O O Hf O O Hf Hf O O Hf O O O Hf O O O O O O O O O Hf O O O Hf Hf O O Hf O Hf O O Hf O Hf O Hf O O O Hf O Hf Hf O O O O O Hf Hf O Hf Hf Hf Hf O O O O O O Hf O O O O Hf O O O O O O B B O In O O In O O O O B O B B B", "tags": "01111011100000101111101111100001011011100010001001100011011011101101010121122121111122211211222211222111122221212111122222112112111111221122222211111111111111111111", "positions_angstrom": [[4.499, 5.243, 8.175], [1.888, 2.959, 10.034], [8.487, 6.371, 10.197], [7.155, 6.659, 11.025], [5.568, 8.776, 11.652], [5.368, 9.921, 8.005], [6.34, 2.85, 17.639], [10.39, 9.534, 12.265], [0.628, 6.69, 12.272], [0.792, 3.009, 8.826], [7.914, 2.068, 6.551], [8.447, 5.785, 8.685], [2.76, 0.124, 5.811], [0.438, 2.083, 6.041], [10.534, 5.863, 13.54], [2.792, 8.955, 5.398], [2.375, 4.879, 12.136], [9.252, 7.8, 10.313], [2.042, 6.364, 11.511], [9.238, 5.126, 10.952], [9.445, -0.023, 10.036], [0.823, 3.657, 5.656], [5.678, 7.169, 11.47], [5.986, 1.06, 10.026], [6.629, 0.337, 12.602], [8.089, 2.007, 11.216], [2.764, 0.81, 12.697], [3.788, 9.513, 8.199], [1.086, 4.467, 8.107], [6.609, 2.054, 5.546], [2.963, 7.455, 6.228], [4.819, 6.747, 10.186], [4.731, 3.863, 5.921], [5.807, 2.758, 12.156], [3.941, 5.536, 9.638], [4.02, 1.155, 5.392], [2.824, 3.546, 11.245], [1.044, 8.793, 10.004], [2.28, 0.062, 11.356], [8.201, 5.135, 7.228], [9.337, 1.757, 5.798], [6.716, 5.608, 6.659], [1.41, 0.477, 13.594], [8.079, 3.522, 7.255], [2.84, 0.066, 7.43], [6.01, 0.874, 8.421], [4.115, 4.134, 10.45], [5.057, 2.26, 6.079], [9.622, 5.495, 6.457], [9.494, 1.486, 10.668], [6.565, 1.54, 11.476], [3.342, 8.028, 7.705], [1.396, 0.926, 5.351], [5.08, 5.308, 6.646], [2.449, 9.082, 10.753], [7.8, 2.809, 16.968], [7.493, 1.018, 7.742], [2.979, 2.374, 12.352], [4.751, 2.963, 14.95], [1.676, 6.366, 6.245], [2.384, 6.061, 9.926], [5.491, 9.729, 12.97], [9.932, 2.644, 9.634], [4.261, 6.503, 5.848], [3.651, 9.38, 9.765], [2.662, 3.597, 15.826], [0.707, 5.04, 6.595], [10.098, 9.121, 10.676], [0.707, 1.94, 7.623], [4.1, 0.08, 13.192], [5.08, 1.998, 7.692], [3.888, 5.257, 14.893], [10.113, 3.813, 22.081], [6.683, 9.36, 19.937], [10.111, 9.327, 19.954], [4.861, 1.226, 23.187], [8.361, 1.227, 23.189], [5.209, 6.496, 12.835], [6.61, 5.175, 23.562], [1.27, 0.126, 19.563], [3.118, -0.816, 19.894], [3.419, 7.378, 16.223], [4.091, 4.78, 17.685], [10.146, 7.992, 18.352], [1.357, 7.95, 21.805], [10.114, 2.371, 23.611], [4.861, 7.949, 21.802], [2.897, 1.099, 16.546], [1.333, 6.819, 17.744], [4.865, 5.227, 21.603], [7.814, 2.768, 15.396], [1.373, 4.253, 17.822], [8.356, 7.948, 21.804], [10.106, 9.062, 22.088], [8.359, 5.229, 21.603], [10.107, -0.073, 23.561], [3.066, 4.137, 19.96], [1.42, 5.488, 19.485], [6.609, 9.065, 22.091], [8.366, 2.699, 21.795], [3.11, 2.368, 23.605], [2.273, 5.626, 16.219], [10.067, 1.323, 19.725], [3.066, 8.256, 17.966], [6.261, 3.777, 19.833], [1.362, 5.229, 21.602], [6.614, 3.815, 22.08], [6.61, -0.07, 23.568], [1.358, 6.472, 23.191], [1.325, 9.373, 17.961], [4.86, 6.473, 23.191], [6.696, 1.377, 19.572], [10.105, 7.617, 23.616], [4.599, 1.998, 18.943], [10.35, 2.727, 18.28], [6.453, 6.472, 19.411], [6.862, 7.993, 18.107], [1.36, 1.226, 23.185], [3.109, 5.173, 23.558], [4.864, 2.697, 21.793], [3.11, -0.074, 23.558], [1.357, -0.022, 21.602], [8.582, 6.83, 17.921], [8.384, 0.242, 19.38], [8.356, 6.473, 23.192], [3.27, 6.812, 19.41], [3.174, 2.963, 17.806], [3.109, 9.06, 22.086], [5.224, 6.923, 14.826], [4.772, 5.36, 19.46], [10.452, 1.411, 11.989], [10.237, 4.069, 19.895], [4.907, 9.185, 18.061], [5.642, 8.814, 14.284], [4.867, -0.022, 21.604], [3.109, 7.616, 23.614], [5.022, 0.048, 19.529], [1.79, 1.895, 18.856], [8.357, -0.021, 21.605], [1.362, 2.698, 21.791], [6.606, 7.62, 23.62], [3.113, 3.812, 22.08], [10.11, 5.175, 23.56], [6.612, 2.373, 23.606], [7.915, 4.617, 12.883], [10.225, 4.356, 12.965], [6.836, 5.578, 14.675], [0.949, 5.925, 14.85], [0.394, 0.282, 12.623], [1.673, 1.324, 16.301], [8.482, 9.326, 17.955], [8.404, 5.324, 19.367], [10.986, 1.739, 16.451], [2.761, 7.835, 11.764], [6.476, 3.327, 13.956], [10.316, 6.679, 19.824], [6.11, 7.23, 16.589], [8.762, 3.996, 17.664], [9.032, 6.423, 13.967], [9.129, 4.583, 12.173], [8.622, 1.572, 17.726], [7.923, 5.62, 13.886], [6.042, 2.562, 18.998], [3.847, 3.886, 15.118]]}, "run_times": ["melt and quench of 2 cells with the learned potential PET-MAD, 64 runs (164 atoms): 2,029 to 5,369 s each on 4 vCPUs (AMD EPYC, Intel Xeon).", "r²SCAN relaxation, 127 runs (164 atoms): 110 to 740 s each on 16 vCPUs (AMD EPYC, Intel Xeon).", "HSE06 single point, 4 runs (164 atoms): 589 to 679 s each on 16 vCPUs (AMD EPYC)."]}